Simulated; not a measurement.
{"film": "amorphous InGaZnO₄ of low density (5.24 g/cm³)", "defect": "two H in an oxygen vacancy", "method": "Plane-wave PAW DFT in VASP 6.6.1, with the potentials In_d, Ga_d_GW, Zn, O and H, at 450 eV, in a periodic amorphous cell of about 72 metal atoms, made self-consistent at the one k-point (¼, ¼, ¼). Each run begins with a rough one in PBEsol, which in a charged cell gives a BRMIX warning, as it starts from neutral atoms. Every run is a single point at a structure that r²SCAN relaxed in our DFT code, in a cell that a learned potential had quenched. A defect's structure is a minimum from a search about one site. It needn't be the lowest there, nor its charge the stable one. The cell has one defect for about 100 O, and a uniform background cancels any charge. Its O are matched to the perfect film's by the least movement, which also names any vacant site, and a distance from the defect is from the nearest of that site and its H. r²SCAN and LAK are meta-GGAs, and HSE06 is a screened hybrid. A shift is a core electron's binding energy, as XPS sees it, less its element's mean in the perfect cell. An initial-state shift has no hole, and is that of the depth of r²SCAN's 1s level, for the metals too. A shift with the hole comes from the cost in total energy of taking an electron from one atom's O 1s, In 3d, Ga 2p or Zn 2p shell and out of the cell, while the valence electrons relax, without spin, and the atoms and the other core electrons are held. That cost less the 1s level's depth is set against its mean over eight O, or two atoms of that metal, drawn at random from the perfect cell, and the difference is added to the initial-state shift. A defect's cell is aligned with the perfect one on the levels of the half of the atoms that lie furthest from the defect. The atoms described are any hydroxyl's O, the nearest metal to any H on metal and, where electrons are trapped, the nearby metal or pair of metals whose spheres gain most s electrons in r²SCAN. Beside an H, those must also match the metals that hold the electrons in our DFT code. If that leaves no O or no metal, the most changed one is added, which is that within 4 Å whose 1s level the defect moves most, up or down. In, Ga and Zn count as bonded to O within 2.65, 2.35 and 2.5 Å, and to H within 2.45, 2.2 and 2.25, and H to O within 1.3.", "film's_making": "The film is modelled by 8 cubic, periodic and stoichiometric cells of 168 atoms, with no surface and no hydrogen of their own. A learned potential cooled each from a melt, at 10 K/ps from 1,900 to 700 K, in a swollen box that it then released, which left it less dense, with wider voids. r²SCAN relaxed the cells to zero pressure, though a cube keeps a shear stress of about 1 GPa, and aged them: it put a vacancy (neutral, and +2) or a proton at each O, or a hydride beside each metal atom, relaxed, undid that and relaxed again, and kept any form that was over 0.04 eV lower with no O–O or metal–metal bond. A wider search can still find lower ones. A sputtered or ALD film isn't made so, and its structure may differ.", "known_errors": "An initial-state shift can have the wrong sign beside a defect: in our first 450 or so defects, r²SCAN's hole added 0.4 to 1.0 eV at a hydroxyl, and took 0.3 to 1.0 eV from a metal with trapped electrons, 0.2 ± 0.1 from a hydride's metal and 0.1 ± 0.2 from an O beside a vacancy. Beside a charged defect that was alone, with no free carriers, the shifts would be roughly 0.2 eV higher for each positive charge and lower for each negative one, which can be 100% of them, and that isn't added. The few drawn atoms leave the zero of the shifts with a hole unsure by about 0.04 eV, or 8% of a shift of 0.5 eV. In five defects' cells, a cutoff of 600 eV or four k-points moved r²SCAN's shifts by at most 0.01 eV, or 2% of their mean size. Between gases, such shifts were within about 5% of those of PySCF with all electrons, though each metal had only two or three gases. No larger cell was tried, and no second code has repeated a film.", "lab_check": "Against hydroxyls' measured O 1s shifts in eight crystalline hydroxides and oxyhydroxides, r²SCAN's were 14% (0.16 eV) off on average, mostly too small, which passes our bar of 25%. LAK's and HSE06's were 12% off. In amorphous InGaZnO₄, ZnGa₂O₄ and ZnAl₂O₄, seven separations of O 1s from a metal's line, less the same in that metal's own oxide, were 92% (0.23 eV) off in r²SCAN, which misses that bar, though the sources themselves scatter by 0.1 to 0.3 eV. The shifts of metal–metal bonds in GaSe and InSe had the right sign and were 33% too small, but are too few for a test. No shift at a vacancy or a hydride was checked.", "series": "XPS shifts: pairs of H in oxygen vacancies in amorphous InGaZnO₄ of low density (5.24 g/cm³)", "cell": {"name": "cell 1, site 110", "atoms_with_no_defect": "In24 Ga24 Zn24 O96", "side_Å": 13.43, "film's_density_g/cm³": 5.24}, "charge": "0", "hydrogen_is": "two H on metals", "metals_about_the_vacant_site_in_the_perfect_film": "InGaZn", "atoms_within_4_Å_of_the_defect_or_described_below,_by_their_numbers_in_this_cell,_xyz_in_Å": "the vacant site: 0.26 0.41 -0.09; H 167: 0.00 0.00 0.00; H 168: 1.77 0.87 -1.72; Zn 63: 0.44 0.04 -1.85; Ga 29: 1.17 -0.40 1.03; In 2: 3.33 1.97 -0.52; O 164: 3.33 2.95 -2.40; In 14: 0.19 2.92 0.95; O 107: 0.30 1.47 2.43; Zn 71: -2.38 1.34 -0.11; O 126: 2.59 0.83 1.31; O 120: -1.17 2.74 -0.54; O 155: 4.37 0.20 -0.95; O 138: 0.46 -1.31 2.44; O 149: 2.25 -1.79 0.32; O 142: 0.55 -1.97 -2.09; O 143: -2.87 -0.46 -0.73; O 100: 1.75 3.50 -0.24; O 147: -1.11 0.39 -2.91; O 72: -2.42 0.92 1.81; Zn 69: 3.52 2.19 -4.07; Ga 36: 4.50 -0.62 -2.59; In 16: -1.02 -0.11 3.24; O 82: 4.25 0.45 -4.06; O 148: 3.36 -2.13 -2.38; Ga 34: 1.99 -2.70 -1.23; Zn 66: 2.25 4.43 -1.92; In 17: -3.43 -1.07 1.18; Zn 67: -2.50 -0.98 -2.68; Ga 31: 2.04 1.98 3.07; In 10: 4.12 -0.98 0.90", "atoms": [{"line": "O 1s of atom 143", "is": "the most changed O within 4 Å", "neighbours_(and_how_many_O_each_metal_has)": "Zn at 1.97 Å (4 O), Zn at 2.05 Å (4 O), In at 2.09 Å (5 O), Zn at 2.13 Å (4 O)", "from_the_defect_Å": 3.0, "in_the_perfect_film": "Zn at 2.05 Å (4 O), Zn at 2.05 Å (4 O), Zn at 2.05 Å (4 O), In at 2.07 Å (5 O)", "moved_from_there_Å": 0.3, "initial-state_shift_in_r²SCAN_eV": -0.01, "of_which_the_change_from_the_perfect_film_eV": -0.27, "shift_with_the_hole_eV": {"r²SCAN": -0.17, "LAK": -0.19, "HSE06": -0.18}}, {"line": "Ga 2p of atom 29", "is": "the nearest metal to an H on metal", "neighbours": "O at 1.83, 1.89 and 1.90 Å; H at 1.61 Å; nearest metal Zn at 3.01 Å", "from_the_defect_Å": 1.61, "in_the_perfect_film": "O at 1.81, 1.82, 1.86 and 1.89 Å; nearest metal In at 2.90 Å", "moved_from_there_Å": 0.21, "initial-state_shift_in_r²SCAN_eV": 0.19, "of_which_the_change_from_the_perfect_film_eV": 0.43, "shift_with_the_hole_eV": {"r²SCAN": 0.01, "LAK": 0.04, "HSE06": -0.03}}, {"line": "Zn 2p of atom 63", "is": "the nearest metal to an H on metal", "neighbours": "O at 1.90 and 2.03 Å; H at 1.57 and 1.91 Å; nearest metal Ga at 3.01 Å", "from_the_defect_Å": 1.57, "in_the_perfect_film": "O at 1.90, 1.92, 2.03 and 2.05 Å; nearest metal In at 3.13 Å", "moved_from_there_Å": 1.47, "initial-state_shift_in_r²SCAN_eV": 0.65, "of_which_the_change_from_the_perfect_film_eV": 0.89, "shift_with_the_hole_eV": {"r²SCAN": 0.14, "LAK": 0.16, "HSE06": 0.09}}], "other_atoms_within_4_Å": {"columns": "the atom (and its neighbours), its distance from the defect in Å, its initial-state shift in r²SCAN, and the change in that from the perfect film, in eV", "rows": ["In 2 (5 O and 1 H, was 5 O) 2.26 -0.06 -0.09", "O 164 (InZn2) 2.68 -0.60 -0.15", "In 14 (4 O) 2.72 0.81 0.73", "O 107 (In2Ga) 2.73 0.04 0.17", "Zn 71 (4 O) 2.74 0.14 -0.26", "O 126 (In2Ga2, was In2Ga) 2.75 0.14 0.22", "O 120 (In2Zn) 2.77 0.18 0.17", "O 155 (In2Ga) 2.80 -0.31 -0.09", "O 138 (InGaZn) 2.81 -0.21 -0.05", "O 149 (InGa2) 2.89 0.05 -0.03", "O 142 (InGaZn) 2.92 -0.09 0.07", "O 100 (In2Zn2) 3.01 -0.17 -0.05", "O 147 (InZn2, was In2Zn2) 3.13 -0.40 -0.07", "O 72 (In3Zn) 3.16 -0.04 -0.03", "Zn 69 (3 O) 3.21 0.23 0.01", "Ga 36 (4 O) 3.24 -0.02 -0.01", "In 16 (6 O) 3.40 -0.26 -0.04", "O 82 (Ga2Zn) 3.44 -0.04 0.01", "O 148 (Ga3) 3.46 0.28 -0.01", "Ga 34 (4 O) 3.57 0.16 0.04", "Zn 66 (4 O) 3.60 -0.08 -0.01", "In 17 (5 O) 3.79 0.21 -0.06", "Zn 67 (4 O, was 3 O) 3.80 -0.16 -0.49", "Ga 31 (5 O, was 4 O) 3.95 0.36 0.49", "In 10 (6 O) 3.98 -0.17 -0.05"]}, "initial-state_shifts_in_r²SCAN_of_the_cell's_95_O": {"mean_change_from_the_perfect_film_of_the_14_within_4_Å_eV": -0.01, "greatest_eV": {"here": 0.69, "at_the_same_sites_in_the_perfect_film": 0.74}, "number_over_+0.8_eV": {"here": 0, "at_the_same_sites_in_the_perfect_film": 0}}, "mean_seconds_for_one_hole_on_16_vCPUs,_with_the_last_two_starting_from_r²SCAN's_orbitals": {"the start in PBEsol": 374, "r²SCAN": 548, "LAK": 587, "HSE06": 3098}, "run_times": ["r²SCAN ground state, with core levels and field gradients, in VASP, 2 runs (168 to 169 atoms): 595 to 1,159 s each on 16 vCPUs (AMD EPYC).", "single points with a core hole in r²SCAN, then LAK, then HSE06, in VASP, 3 runs (169 atoms): 3,558 to 6,459 s each on 16 vCPUs (AMD EPYC, Intel Xeon).", "LAK ground state, with core levels and field gradients, in VASP (169 atoms): 1,010 s on 16 vCPUs (AMD EPYC).", "HSE06 ground state, with core levels and field gradients, in VASP (169 atoms): 3,154 s on 16 vCPUs (Intel Xeon)."]}